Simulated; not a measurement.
{"formula": "CsCeCl5", "space_group": "C2/c", "property": "Bader charges", "method": {"name": "r²SCAN+rVV10, with Bader's analysis of the density", "program": "our DFT code", "known_error": "In our tests on over 100 crystals, our DFT code's and VASP's mean charges of an element differed by 0.01 e in the median, and by about 0.3 e at most, in perchlorates, where our DFT code's match a calculation with all the electrons."}, "notes": ["Sites are numbered by element in the order of the structure's list, and are given only where an element's atoms differ by 0.05 e or more.", "A Bader charge is not an oxidation state: in a salt it's usually smaller, and in an alloy it also counts how the atoms share the space.", "Our own script averages the atoms' charges, and gives any maximum of the density on a bond between two like atoms of a non-metal or metalloid to those atoms.", "The remaining notes are on the crystal's structure and ground state.", "The gap of a halide in r²SCAN+rVV10 is typically 25 to 35% too narrow, by our tests."], "caution": "The crystal's structure or ground state is in some doubt; see the notes after the results.", "structure": {"cell": {"a": 12.028, "b": 7.427, "c": 11.139, "beta": 116.5}, "sites": [["Cs", "4e", 0, 0.502, 0.25], ["Ce", "4a", 0, 0, 0], ["Cl", "4e", 0, 0.0132, 0.25], ["Cl", "8f", 0.1438, 0.2771, 0.0636], ["Cl", "8f", 0.1794, 0.2249, 0.5991]], "relaxed_in": "r²SCAN+rVV10", "starting_structure": "a calculated one from the Alexandria database"}, "values": {"mean_charges_e": {"Cs": 0.89, "Ce": 2.19, "Cl": -0.62}, "charges_of_unlike_sites_e": {"Cl1": -0.68, "Cl2": -0.61, "Cl3": -0.59}, "mean_basin_volumes_Å3": {"Cs": 38.6, "Ce": 17.8, "Cl": 33.2}}, "ground_state": {"method": "r²SCAN+rVV10", "program": "our DFT code", "energy_above_hull_meV_per_atom": 57, "magnetic_order": "none"}, "notes_on_the_results": {"notes": ["The remaining notes are on the crystal's structure and ground state.", "The crystal's relaxation moved far from the starting structure."]}, "run_times": {"this_property": ["Our DFT code, r²SCAN+rVV10 single point with Bader charges (14 atoms, 84 k-points): 31 s on 16 vCPUs (AMD EPYC)."]}}